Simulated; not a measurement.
{"property": "adsorption energy", "adsorbate": "O3", "adsorbate_name": "ozone", "adsorbate_formula": "O3", "surface": "Ru(0001), with a quarter layer of O in hcp hollows (2×2)", "series": ["Adsorption of oxidants on Ru(0001), with a quarter layer of O in hcp hollows (2×2), changing the oxidant", "Adsorption of O3 on metals with adsorbed O, changing the metal, with its usual cover of O", "Adsorption of O3 on the metals, nitrides and oxides that meet in selective deposition, changing the surface", "Adsorption of O3 on Ru(0001), changing how the surface is ended"], "definition": "The energy of the slab with one adsorbate, less those of the relaxed clean slab and the free adsorbate, so that a negative one means binding. It has no zero-point, thermal or spin–orbit term.", "method": "Plane-wave PAW DFT, with a dipole correction and Gaussian smearing of 0.2 eV, extrapolated to none. r²SCAN+rVV10 relaxed the slabs at a cutoff of 570 eV with a shifted 2×2 mesh, and their energies are single points with a shifted 3×3 mesh. rev-vdW-DF2 and vdW-DF2 each relaxed the lowest structure and its references again, with no search of its own (so a looser form may be lower in it) and with the slab scaled to its own lattice, at 510 eV (570 for vdW-DF2). The free adsorbate is in a box, at Γ with 0.01 eV of smearing. The DFT code's cutoffs are the middle of a smooth edge, and its single points have its search for lower electronic states. The slab's runs have no spin.", "slab": "The slab was cut from the bulk crystal, with 4 atomic layers. The lowest 2 are held at the bulk's places. Its cell has 64 Ru and 4 O, and one adsorbate on one side, which is 0.99 per nm².", "search": "The learned potential PET-MAD with D3 and another learned potential proposed poses from 208 starts and 24 further moves. DFT took a few steps in 10 trials, and went on to relax 4. The search was for the whole molecule, and didn't look for its reactions, whose products may lie much lower. Starts were put in contact, so a barrier may lie between the gas and a structure here.", "known_errors": "This sort of face wasn't checked against measurements. On others r²SCAN+rVV10 mostly bound small adsorbates too strongly, with mean errors of 23% for atoms, radicals and CO on bare metals, 31% for other molecules there and 41% on bare conducting compounds. Against the RPA on its own structures, on Cu, Ru, Mo and TiN, r²SCAN+rVV10 bound molecules more strongly by 0.42 eV on average (44%, in 38 cases), and atoms and radicals by 0.45 eV (12%, in 17). rev-vdW-DF2 did so by 21% and 13%. In 70 random cases, two searches that were at least as thorough as this one differed by over 0.05 eV in five (by up to 1.2 eV, or about 50%), and in a sixth only one of them found a minimum with the molecule whole. So a lower structure is missed in a few per cent or more. In 25 cases, 1.3 to 2 times the area moved the energy by 0.02 eV on average (1%), and 0.19 at most. On ten metallic faces two more held layers moved CO's and O's energies by 0.06 eV on average (2%), and by 0.13 at most.", "adsorption_energy_eV": {"r²SCAN+rVV10": -3.67, "rev-vdW-DF2": null, "vdW-DF2": null}, "why_null": {"rev-vdW-DF2": "It didn't keep this form in that functional. It is split into O2 (bonded to the surface's Ru) and O (bonded to the surface's Ru). Within the adsorbate 1 O–O bond opened.", "vdW-DF2": "It didn't keep this form in that functional. It is split into O2 (bonded to the surface's Ru) and O (bonded to the surface's Ru). Within the adsorbate 1 O–O bond opened."}, "lower_product_from_another_start": {"about": "So in r²SCAN+rVV10 the whole adsorbate is at best metastable. The barrier to this wasn't calculated and may be high, and other products may lie lower.", "binding": "It is split into O (bonded to the surface's Ru) and O2 (bonded to the surface's Ru). Within the adsorbate 1 O–O bond opened.", "energy_from_the_same_zero_eV": {"r²SCAN+rVV10": -6.36, "rev-vdW-DF2": -5.86, "vdW-DF2": null}, "why_null": {"vdW-DF2": "It didn't keep this form in that functional. It is split into 3 × O (bonded to the surface's Ru). Within the adsorbate 2 O–O bonds opened."}}, "log10_of_the_desorption_rate_per_s": {"about": "Only an estimate, which takes the binding energy for the barrier. Its prefactor of 1e16 per second is assumed, and could be off by two or three powers of ten. Each 0.1 eV of error in the energy is about another, and r²SCAN+rVV10 mostly binds too strongly, so the true rate is probably higher. A reaction may come first.", "150 °C": {"r²SCAN+rVV10": -28}, "300 °C": {"r²SCAN+rVV10": -16}}, "in_r²SCAN+rVV10": {"geometry": {"about": "A bond here is a distance within 0.4 Å of the sum of two covalent radii, or 0.3 Å with H.", "binding": "1 of its O is bonded to 1 Ru of the surface; 1 of its O is bonded to 2 Ru of the surface.", "bonds_to_the_surface": {"adsorbate O (which had bonds to 1 O) to surface Ru": {"ang": [1.95], "bond_index_ICOBI": [0.52]}, "adsorbate O (which had bonds to 1 O) to surface Ru (which had 1 O among its neighbours)": {"ang": [2.09, 2.09], "bond_index_ICOBI": [0.36, 0.36]}}, "height_of_its_lowest_O_over_the_outermost_O_ang": 0.57, "its_most_changed_bonds_free_and_adsorbed_ang": {"O–O": [[1.257, 1.472], [1.257, 1.377]]}, "largest_move_in_the_slab_but_for_H_ang": {"Ru": 0.09}, "shortest_distance_to_its_periodic_images_ang": 8.81}, "parts_of_the_energy_eV": {"straining_the_slab": 0.13, "straining_the_adsorbate": 1.11, "joining_the_two_in_those_shapes": -4.91}, "rVV10's_term_within_the_whole_eV": -0.3, "bader_charges_e": {"net_on_the_adsorbate's_atoms": -0.92, "at_its_closest_bonds_before_and_after": {"surface Ru": [-0.01, 0.28], "adsorbate O (which had bonds to 1 O)": [-0.12, -0.42], "surface Ru (which had 1 O among its neighbours)": [0.24, 0.45]}}, "dipole_of_the_free_adsorbate_debye": 0.65, "work_function_clean_and_covered_eV": [5.29, 5.63], "d_band_centre_of_the_clean_site_from_the_fermi_level_eV": {"Ru": -1.64}, "vibrations": {"about": "Harmonic and unscaled. The slab is fixed but for atoms bonded to the adsorbate (unless 6.5 or more times as heavy as their partner), so some modes are partly the slab's. The zero-point change is with all of it fixed. The adsorbed list has only modes with over 12% of their kinetic energy on the adsorbate. Modes against the surface are rough, and those under 100 cm⁻¹ aren't listed.", "free_per_cm": [1244, 1152, 749], "adsorbed_per_cm": [851, 609, 472, 414, 382, 304, 264, 225, 212, 123, 107], "change_of_zero_point_energy_on_adsorption_eV": 0.01}, "other_relaxed_structures": [{"binding": "3 of its O are each bonded to 1 Ru of the surface.", "closest_bonds": ["adsorbate O (which had bonds to 1 O) to surface Ru (which had 1 O among its neighbours), 2.02 Å", "adsorbate O (which had bonds to 1 O) to surface Ru (which had 1 O among its neighbours), 2.02 Å"], "energy_from_the_same_zero_eV": -2.9}], "structure": {"about": "In Å, from the slab's nearest atom, with z along the outward normal.", "cell_ang": [[10.788, 0.0, 0.0], [-5.394, 9.343, 0.0], [0.0, 0.0, 24.0]], "adsorbate": ["O 0.12 0.03 1.94", "O 1.13 0.66 2.64", "O 2.15 1.24 1.74"], "nearest_atoms_of_the_slab": ["Ru 0.00 0.00 0.00", "Ru 1.45 2.30 0.08", "Ru 2.72 0.09 0.09", "Ru 4.04 2.33 -0.01", "O -0.04 3.15 1.17", "O 2.72 -1.62 1.17", "Ru 1.29 -2.39 0.03", "O -2.68 -1.56 1.16", "Ru -1.42 2.31 0.03", "Ru -1.26 -2.39 0.03", "Ru -2.69 0.09 0.03", "O 5.43 3.13 1.18", "Ru 1.38 0.79 -2.05"]}}, "orbital_levels_from_the_vacuum_eV": {"about": "An empty level within 1.2 eV of the vacuum is left out.", "r²SCAN+rVV10": {"free_adsorbate": {"highest_filled": -8.2, "lowest_empty": -6.0}}}, "runs_below": "They are those on the slab with its adsorbate, and any that ran out of memory. The references' had like inputs, and are left out with their warnings. The first steps were stopped after six on purpose, which the DFT code can call a failure.", "run_times": ["relaxations with a learned potential, and not DFT (71 atoms): 27 s on one shared H100.", "search for poses with the learned potential PET-MAD-S 1.6.0 and D3 (71 atoms): 352 s on 16 vCPUs (Intel Xeon).", "r²SCAN+rVV10 first steps from several poses in the DFT code, 3 runs (71 atoms): 300 to 402 s each on 8 vCPUs (AMD EPYC).", "r²SCAN+rVV10 relaxation (71 atoms): 112 s on 8 vCPUs (AMD EPYC).", "r²SCAN+rVV10 forces at displaced structures, for vibrations, in the DFT code (71 atoms): 1,576 s on 8 vCPUs (AMD EPYC).", "r²SCAN+rVV10 single point, 3 runs (71 atoms): 412 to 507 s each on 8 vCPUs (AMD EPYC, Intel Xeon).", "rev-vdW-DF2 relaxation, 2 runs (71 atoms): 135 to 207 s each on 8 vCPUs (AMD EPYC, Intel Xeon).", "rev-vdW-DF2 single point, 2 runs (71 atoms): 59 to 97 s each on 8 vCPUs (AMD EPYC).", "vdW-DF2 relaxation, 2 runs (71 atoms): 232 to 795 s each on 8 vCPUs (AMD EPYC, Intel Xeon).", "vdW-DF2 single point, 2 runs (71 atoms): 86 to 166 s each on 8 vCPUs (AMD EPYC, Intel Xeon)."]}